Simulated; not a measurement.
{"formula": "AcBiCr2O6", "space_group": "R3", "property": "band gap", "method": {"name": "HSE06, without phonons or spin–orbit coupling, but for the values that name the coupling", "program": "dft", "known_error": "In our tests on 44 magnetic insulators of 3d metals, HSE06 missed the measured gap, mostly an edge of absorption, by 0.7 eV on average, and was usually too wide."}, "notes": ["The least direct gap is taken within one spin.", "HSE06's band edges were sought on its k-mesh, at points where the ground state's bands lie at or near their edges, and where its own levels pointed to a narrower gap. So a place that symmetry doesn't fix is usually taken from those bands, and is only rough.", "Excitations within a partly filled d shell can absorb light far below this gap.", "That is with the moments along c, and is only an estimate, since a magnet's band edges may be other states in the two methods.", "Coordinates of k are in the reciprocal axes of the conventional cell.", "The remaining notes are on the crystal's structure and ground state.", "r²SCAN+U can choose the wrong magnetic order, or give one to a crystal that really has none."], "values": {"band_gap_eV": 3.69, "gap_type": "indirect", "valence_top_at": "near k = (0.65, −0.52, 0.25)", "conduction_bottom_at": "zone-boundary point k = (0, 0, 1.5)", "least_direct_gap_eV": 3.84, "least_direct_gap_at": "zone-boundary point k = (0, 0, 1.5)", "band_gap_with_spin_orbit_eV": 3.35, "sizes_of_the_largest_moments_within_atomic_spheres_μB": {"Cr": 2.43}}, "structure": {"cell": {"a": 5.567, "c": 13.589}, "sites": [["Bi", "3a", 0, 0, 0], ["Cr", "3a", 0, 0, 0.2254], ["Cr", "3a", 0, 0, 0.7209], ["Ac", "3a", 0, 0, 0.4768], ["O", "9b", 0.1068, 0.3328, 0.3053], ["O", "9b", 0.1315, 0.7811, 0.7969]], "relaxed_in": "r²SCAN+U (U = 1 eV on Cr)", "starting_structure": "a calculated one from the Alexandria database"}, "ground_state": {"method": "r²SCAN+U", "program": "dft", "energy_above_hull_meV_per_atom": 12, "band_gap_eV": 2.7, "band_gap_with_spin_orbit_eV": 2.36, "magnetic_order": "ferrimagnetic"}, "notes_on_the_results": {"notes": ["Both edges belong to the spin of the positive moments.", "The gap with spin–orbit coupling is HSE06's, less the 0.34 eV that the coupling takes from the gap in r²SCAN+U on this structure.", "The remaining notes are on the crystal's structure and ground state.", "Its opposed Cr moments are equal, as in an antiferromagnet, and it counts as ferrimagnetic only because no symmetry relates their sites."]}, "run_times": {"this_property": ["HSE06 single point with band energies (10 atoms, 4×4×4 k-mesh, bands at 3 k-points, spin-polarised): 70 s on 16 vCPUs (Intel Xeon)."]}}